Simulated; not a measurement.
{"series": "Ions by the loss of Cl from MEt2Cl, in the gas", "what_changes": "the central atom, M", "about": "These values are gathered from the members' own records, and the series may have further members that aren't given here. A pair of members is compared in the methods that have both. The methods disagree on it if two put it in opposite orders, each by more than any stated margin, and it's otherwise too close to tell if one is within that margin. Signs are counted likewise. A percentage is null where the mean size is within the margin. Agreement between methods doesn't show that they're right.", "quantities": [{"quantity": "the threshold at 0 K of dissociative attachment, with the electron on what is lost, in eV", "methods_and_checks": ["A threshold is the least energy that an electron has to bring for the parts at rest, with no barrier or resonance calculated, and a negative one means that the step gives out energy. Single points in PySCF, in a triple-zeta basis with diffuse functions (quadruple zeta for CCSD(T)), on ωB97X-D3(BJ) structures, with a shared spin–orbit shift and, unless the value is vertical, zero-point energy. A member may never have been made. Each ion has the lowest form that any start reached. Other isomers weren't searched for, and may lie lower. Thresholds of attachment aren't checked against measurements."], "members": [{"member": "e⁻ + BEt2Cl → BEt2 + Cl⁻", "ωB97M-V": 1.86, "PBE0-D3(BJ)": 1.77, "r²SCAN-D4": 1.67, "B2GP-PLYP-D3(BJ)": 1.79, "CCSD(T)": 1.83}, {"member": "e⁻ + AlEt2Cl → AlEt2 + Cl⁻", "ωB97M-V": 1.78, "PBE0-D3(BJ)": 1.62, "r²SCAN-D4": 1.63, "B2GP-PLYP-D3(BJ)": 1.71, "CCSD(T)": 1.75}, {"member": "e⁻ + GaEt2Cl → GaEt2 + Cl⁻", "ωB97M-V": 1.15, "PBE0-D3(BJ)": 1.14, "r²SCAN-D4": 1.12, "B2GP-PLYP-D3(BJ)": 1.2, "CCSD(T)": 1.22}, {"member": "e⁻ + InEt2Cl → InEt2 + Cl⁻", "ωB97M-V": 0.8, "PBE0-D3(BJ)": 0.78, "r²SCAN-D4": 0.74, "B2GP-PLYP-D3(BJ)": 0.81, "CCSD(T)": 0.82}, {"member": "e⁻ + SiEt2Cl → SiEt2 + Cl⁻", "ωB97M-V": 0.13, "PBE0-D3(BJ)": 0.47, "r²SCAN-D4": 0.55, "B2GP-PLYP-D3(BJ)": 0.33, "CCSD(T)": 0.22}, {"member": "e⁻ + SnEt2Cl → SnEt2 + Cl⁻", "ωB97M-V": -0.49, "PBE0-D3(BJ)": -0.36, "r²SCAN-D4": -0.29, "B2GP-PLYP-D3(BJ)": -0.48, "CCSD(T)": -0.51}], "agreement": {"margin": 0.05, "all methods": {"on_each_member's_sign": {"agree": 6, "disagree": 0}, "on_each_pair's_order": {"agree": 14, "disagree": 0, "too_close_to_tell": 1}}, "PBE0-D3(BJ) against ωB97M-V": {"on_each_member's_sign": {"agree": 6, "disagree": 0}, "on_each_pair's_order": {"agree": 15, "disagree": 0}, "mean_difference": 0.0317, "mean_absolute_difference_as_percent_of_the_mean_size": 12.1, "mean_absolute_difference_in_changes_between_members_as_percent_of_their_mean_size": 18.6}, "r²SCAN-D4 against ωB97M-V": {"on_each_member's_sign": {"agree": 6, "disagree": 0}, "on_each_pair's_order": {"agree": 14, "disagree": 0, "too_close_to_tell": 1}, "mean_difference": 0.0317, "mean_absolute_difference_as_percent_of_the_mean_size": 16.9, "mean_absolute_difference_in_changes_between_members_as_percent_of_their_mean_size": 24.2}, "B2GP-PLYP-D3(BJ) against ωB97M-V": {"on_each_member's_sign": {"agree": 6, "disagree": 0}, "on_each_pair's_order": {"agree": 15, "disagree": 0}, "mean_difference": 0.0217, "mean_absolute_difference_as_percent_of_the_mean_size": 6.6, "mean_absolute_difference_in_changes_between_members_as_percent_of_their_mean_size": 10.0}, "CCSD(T) against ωB97M-V": {"on_each_member's_sign": {"agree": 6, "disagree": 0}, "on_each_pair's_order": {"agree": 15, "disagree": 0}, "mean_difference": 0.0167, "mean_absolute_difference_as_percent_of_the_mean_size": 4.2, "mean_absolute_difference_in_changes_between_members_as_percent_of_their_mean_size": 5.5}}}, {"quantity": "the threshold at 0 K of dissociative ionisation, in eV", "methods_and_checks": ["A threshold is the least energy that an electron has to bring for the parts at rest, with no barrier or resonance calculated, and a negative one means that the step gives out energy. Single points in PySCF, in a triple-zeta basis with diffuse functions (quadruple zeta for CCSD(T)), on ωB97X-D3(BJ) structures, with a shared spin–orbit shift and, unless the value is vertical, zero-point energy. A member may never have been made. Each ion has the lowest form that any start reached. Other isomers weren't searched for, and may lie lower. The check that follows covers only the members that are marked as within it. On 16 measured thresholds of dissociative ionisation (of halomethanes, three hydrides and three carbonyls), ωB97M-V is off by a mean of 0.25 eV (2.1%), which passes the limit of 3% that was set beforehand, as do its trends."], "members": [{"member": "e⁻ + BEt2Cl → BEt2⁺ + Cl + 2 e⁻", "ωB97M-V": 11.18, "PBE0-D3(BJ)": 11.21, "r²SCAN-D4": 11.21, "B2GP-PLYP-D3(BJ)": 11.13, "CCSD(T)": 11.28}, {"member": "e⁻ + AlEt2Cl → AlEt2⁺ + Cl + 2 e⁻", "ωB97M-V": 11.27, "PBE0-D3(BJ)": 11.22, "r²SCAN-D4": 11.35, "B2GP-PLYP-D3(BJ)": 11.21, "CCSD(T)": 11.34}, {"member": "e⁻ + GaEt2Cl → GaEt2⁺ + Cl + 2 e⁻", "ωB97M-V": 10.49, "PBE0-D3(BJ)": 10.42, "r²SCAN-D4": 10.54, "B2GP-PLYP-D3(BJ)": 10.43, "CCSD(T)": 10.56}, {"member": "e⁻ + InEt2Cl → InEt2⁺ + Cl + 2 e⁻", "ωB97M-V": 10.07, "PBE0-D3(BJ)": 9.94, "r²SCAN-D4": 10.04, "B2GP-PLYP-D3(BJ)": 9.94, "CCSD(T)": 10.05}, {"member": "e⁻ + SiEt2Cl → SiEt2⁺ + Cl + 2 e⁻", "ωB97M-V": 11.26, "PBE0-D3(BJ)": 11.29, "r²SCAN-D4": 11.35, "B2GP-PLYP-D3(BJ)": 11.3, "CCSD(T)": 11.38}, {"member": "e⁻ + SnEt2Cl → SnEt2⁺ + Cl + 2 e⁻", "ωB97M-V": 10.47, "PBE0-D3(BJ)": 10.41, "r²SCAN-D4": 10.5, "B2GP-PLYP-D3(BJ)": 10.38, "CCSD(T)": 10.49}], "agreement": {"margin": 0.05, "all methods": {"on_each_member's_sign": {"agree": 6, "disagree": 0}, "on_each_pair's_order": {"agree": 12, "disagree": 0, "too_close_to_tell": 3}}, "PBE0-D3(BJ) against ωB97M-V": {"on_each_member's_sign": {"agree": 6, "disagree": 0}, "on_each_pair's_order": {"agree": 12, "disagree": 0, "too_close_to_tell": 3}, "mean_difference": -0.0417, "mean_absolute_difference_as_percent_of_the_mean_size": 0.6, "mean_absolute_difference_in_changes_between_members_as_percent_of_their_mean_size": 12.3}, "r²SCAN-D4 against ωB97M-V": {"on_each_member's_sign": {"agree": 6, "disagree": 0}, "on_each_pair's_order": {"agree": 13, "disagree": 0, "too_close_to_tell": 2}, "mean_difference": 0.0417, "mean_absolute_difference_as_percent_of_the_mean_size": 0.5, "mean_absolute_difference_in_changes_between_members_as_percent_of_their_mean_size": 8.5}, "B2GP-PLYP-D3(BJ) against ωB97M-V": {"on_each_member's_sign": {"agree": 6, "disagree": 0}, "on_each_pair's_order": {"agree": 13, "disagree": 0, "too_close_to_tell": 2}, "mean_difference": -0.0583, "mean_absolute_difference_as_percent_of_the_mean_size": 0.7, "mean_absolute_difference_in_changes_between_members_as_percent_of_their_mean_size": 10.7}, "CCSD(T) against ωB97M-V": {"on_each_member's_sign": {"agree": 6, "disagree": 0}, "on_each_pair's_order": {"agree": 13, "disagree": 0, "too_close_to_tell": 2}, "mean_difference": 0.06, "mean_absolute_difference_as_percent_of_the_mean_size": 0.6, "mean_absolute_difference_in_changes_between_members_as_percent_of_their_mean_size": 10.4}}}, {"quantity": "the threshold at 0 K of dissociative attachment, with the electron on what remains, in eV", "methods_and_checks": ["A threshold is the least energy that an electron has to bring for the parts at rest, with no barrier or resonance calculated, and a negative one means that the step gives out energy. Single points in PySCF, in a triple-zeta basis with diffuse functions (quadruple zeta for CCSD(T)), on ωB97X-D3(BJ) structures, with a shared spin–orbit shift and, unless the value is vertical, zero-point energy. A member may never have been made. Each ion has the lowest form that any start reached. Other isomers weren't searched for, and may lie lower. Thresholds of attachment aren't checked against measurements."], "members": [{"member": "e⁻ + BEt2Cl → BEt2⁻ + Cl", "ωB97M-V": 5.17, "PBE0-D3(BJ)": 5.18, "r²SCAN-D4": 5.17, "B2GP-PLYP-D3(BJ)": 5.12, "CCSD(T)": 4.98}, {"member": "e⁻ + AlEt2Cl → AlEt2⁻ + Cl", "ωB97M-V": 4.33, "PBE0-D3(BJ)": 4.27, "r²SCAN-D4": 4.36, "B2GP-PLYP-D3(BJ)": 4.32, "CCSD(T)": 4.19}, {"member": "e⁻ + GaEt2Cl → GaEt2⁻ + Cl", "ωB97M-V": 3.68, "PBE0-D3(BJ)": 3.72, "r²SCAN-D4": 3.73, "B2GP-PLYP-D3(BJ)": 3.71, "CCSD(T)": 3.62}, {"member": "e⁻ + InEt2Cl → InEt2⁻ + Cl", "ωB97M-V": 3.11, "PBE0-D3(BJ)": 3.11, "r²SCAN-D4": 3.11, "B2GP-PLYP-D3(BJ)": 3.06, "CCSD(T)": 3.0}, {"member": "e⁻ + SiEt2Cl → SiEt2⁻ + Cl", "ωB97M-V": 3.29, "PBE0-D3(BJ)": 3.34, "r²SCAN-D4": 3.35, "B2GP-PLYP-D3(BJ)": 3.32, "CCSD(T)": 3.19}, {"member": "e⁻ + SnEt2Cl → SnEt2⁻ + Cl", "ωB97M-V": 2.29, "PBE0-D3(BJ)": 2.3, "r²SCAN-D4": 2.3, "B2GP-PLYP-D3(BJ)": 2.24, "CCSD(T)": 2.16}], "agreement": {"margin": 0.05, "all methods": {"on_each_member's_sign": {"agree": 6, "disagree": 0}, "on_each_pair's_order": {"agree": 15, "disagree": 0}}, "PBE0-D3(BJ) against ωB97M-V": {"on_each_member's_sign": {"agree": 6, "disagree": 0}, "on_each_pair's_order": {"agree": 15, "disagree": 0}, "mean_difference": 0.00833, "mean_absolute_difference_as_percent_of_the_mean_size": 0.8, "mean_absolute_difference_in_changes_between_members_as_percent_of_their_mean_size": 3.6}, "r²SCAN-D4 against ωB97M-V": {"on_each_member's_sign": {"agree": 6, "disagree": 0}, "on_each_pair's_order": {"agree": 15, "disagree": 0}, "mean_difference": 0.025, "mean_absolute_difference_as_percent_of_the_mean_size": 0.7, "mean_absolute_difference_in_changes_between_members_as_percent_of_their_mean_size": 2.5}, "B2GP-PLYP-D3(BJ) against ωB97M-V": {"on_each_member's_sign": {"agree": 6, "disagree": 0}, "on_each_pair's_order": {"agree": 15, "disagree": 0}, "mean_difference": -0.0167, "mean_absolute_difference_as_percent_of_the_mean_size": 1.0, "mean_absolute_difference_in_changes_between_members_as_percent_of_their_mean_size": 3.7}, "CCSD(T) against ωB97M-V": {"on_each_member's_sign": {"agree": 6, "disagree": 0}, "on_each_pair's_order": {"agree": 15, "disagree": 0}, "mean_difference": -0.122, "mean_absolute_difference_as_percent_of_the_mean_size": 3.3, "mean_absolute_difference_in_changes_between_members_as_percent_of_their_mean_size": 4.3}}}]}